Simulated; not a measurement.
{"formula": "YPt2Ge2", "space_group": "P4/nmm", "property": "electron–phonon coupling and superconductivity", "method": {"name": "An attempt at harmonic phonons and their coupling to the electrons by linear response in r²SCAN, without spin–orbit coupling", "program": "dft", "known_error": "In our tests, several metals that have been made had an imaginary phonon in PBEsol, and of the 48 that didn't, three had one in r²SCAN."}, "structure": {"origin_choice": 2, "cell": {"a": 4.289, "c": 10.019}, "sites": [["Y", "2c", 0.25, 0.25, 0.2496], ["Pt", "2a", 0.75, 0.25, 0], ["Pt", "2c", 0.25, 0.25, 0.6258], ["Ge", "2b", 0.75, 0.25, 0.5], ["Ge", "2c", 0.25, 0.25, 0.8674]], "relaxed_in": "r²SCAN", "starting_structure": "a calculated one from the Open Quantum Materials Database"}, "values": {"electron_phonon_coupling_lambda": null, "superconducting_temperature_K": null}, "ground_state": {"method": "r²SCAN", "program": "dft", "energy_above_hull_meV_per_atom": 16, "magnetic_order": "none"}, "notes_on_the_results": {"notes": ["No value is given. In r²SCAN it has an imaginary harmonic phonon, of 4.5i meV at q = (0.25, 0.25, 0.5) in the reciprocal axes of the cell that is given. The crystal may distort, or be held by its atoms' own motion, or the functional may be wrong. A mode this small can also come from too few k-points. In that phonon, Pt has 71% of the atoms' mean square displacement and Ge 29%. That displacement is 100% in the plane of a and b. Of the mean square motion between Pt and its nearest neighbours (Ge), 12% is along the bonds and the rest across them. Spin–orbit coupling is left out, which may matter with Pt.", "The remaining notes are on the crystal's structure and ground state.", "The crystal lies 16 meV per atom above another structure of this formula, one built by analogy with a form of LaPt₂Ge₂, in space group P2_1/c."]}, "run_times": {"this_property": ["r²SCAN single point, 2 runs (10 atoms): 7 s (64 k-points) and 13 s (486 k-points) on 4 vCPUs (AMD EPYC).", "r²SCAN relaxation (10 atoms, 196 k-points, 2 steps): 12 s on 4 vCPUs (AMD EPYC).", "r²SCAN DFPT electron–phonon coupling with its ground state, Boltzmann resistivity and Eliashberg equations, stopped early after an imaginary phonon (10 atoms, 216 k-points, 8-point q-mesh): 76 s on 60 vCPUs (AMD EPYC).", "Together these used 78 vCPU-minutes."]}}